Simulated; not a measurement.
{"formula": "NaCa2IO6", "space_group": "P2_1/c", "property": "spin–orbit splittings at the band edges", "method": {"name": "r²SCAN with spin–orbit coupling", "program": "dft", "known_error": "In our tests on 11 semiconductors with no atom heavier than tellurium, r²SCAN's split-off energies were typically 5% under the measured ones (in Carrier and Wei, arXiv:cond-mat/0403409), while its gaps are usually too narrow, and its spin splittings have had only one test against measurement (Sakano et al., arXiv:1205.3005)."}, "notes": ["The bands, and so the gap, were made self-consistent with spin–orbit coupling, with no atom moved.", "The crystal has an inversion, which with time reversal keeps every level twofold, so no band's spins are split.", "Coordinates of k are in the reciprocal axes of the conventional cell.", "The remaining notes are on the crystal's structure and ground state.", "The gap in r²SCAN is typically 20 to 30% too narrow, by our tests."], "values": {"r²SCAN_gap_without_the_coupling_eV": 3.71, "r²SCAN_gap_with_the_coupling_eV": 3.72, "valence_top_at": "near k = (0.5, 0.08, 0)", "conduction_bottom_at": "Γ", "valence_spin_splitting_meV": 0, "valence_spin_splitting_coefficient_α_eV_Å": 0, "conduction_spin_splitting_meV": 0, "conduction_spin_splitting_coefficient_α_eV_Å": 0}, "structure": {"cell": {"a": 5.517, "b": 5.797, "c": 9.566, "beta": 124.07}, "sites": [["Na", "2a", 0, 0, 0], ["Ca", "4e", 0.2246, 0.0593, 0.7436], ["I", "2d", 0.5, 0, 0.5], ["O", "4e", 0.1769, 0.1749, 0.4543], ["O", "4e", 0.2636, 0.7333, 0.4276], ["O", "4e", 0.3933, 0.0565, 0.2789]], "relaxed_in": "r²SCAN", "starting_structure": "a calculated one from the Materials Project"}, "ground_state": {"method": "r²SCAN", "program": "dft", "energy_above_hull_meV_per_atom": 0, "magnetic_order": "none"}, "notes_on_the_results": {"notes": ["Without the coupling, neither edge is a threefold level that lies clear of the other bands, so no split-off energy is given."]}, "run_times": {"this_property": ["r²SCAN+SOC single point with band energies (20 atoms, 36 k-points, with a search for the band edges over many further k-points): 15 s on 16 vCPUs (AMD EPYC)."]}}